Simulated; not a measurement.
{"formula": "NaNO2", "space_group": "Imm2", "property": "the elastic constants, and the bulk, shear and Young's moduli", "method": {"name": "small strains, starting from the crystal as relaxed in r²SCAN+D3", "program": "our DFT code", "run_in": "r²SCAN+D3", "as_run": ["Our DFT code strained the relaxed crystal, in r²SCAN+D3."], "by_quantity": ["bulk modulus: r²SCAN+D3, Hill's mean"], "in_general": "The cell is strained slightly along each independent direction, its atoms are relaxed, and the elastic constants are read from the stresses, in the ground state's own method and magnetic order. The moduli are Hill's means for a dense polycrystal at 0 K. They say how a perfect crystal gives at first, and nothing of when it yields or breaks. Our DFT code, VASP or ABINIT gives the forces and stresses, and our own scripts fit the constants to them. Outside our DFT code they also relax the atoms, and they correct VASP's stress for its cutoff."}, "notes": ["Our DFT code strained the relaxed crystal, in r²SCAN+D3."], "caution": "Some of these results are doubtful; see the notes after them.", "values": {"bulk_modulus_in_GPa": 33, "shear_modulus_in_GPa": 13, "Young's_modulus_in_GPa": 35}, "structure": {"cell": {"a": 3.439, "b": 5.375, "c": 5.479}, "sites": [["Na", "2a", 0, 0, 0], ["N", "2a", 0, 0, 0.464], ["O", "4d", 0, 0.1963, 0.5885]], "relaxed_in": "r²SCAN+D3", "starting_structure": "a measured one from the Crystallography Open Database"}, "notes_on_the_results": {"notes": ["Elastic constants in GPa (atoms relaxed under strains of about 1%, x along a and y in the plane of a and b): C₁₁ = 40.4, C₁₂ = 27.9, C₁₃ = 11.6, C₂₂ = 85.6, C₂₃ = 15.4, C₃₃ = 77.5, C₄₄ = 16.0, C₅₅ = 4.9, C₆₆ = 9.5.", "A polycrystal, by Hill's mean: bulk modulus 32.8 GPa, shear modulus 13.3 GPa, Young's modulus 35.1 GPa, Poisson's ratio 0.32. The crystal is so anisotropic that the mean is only a rough guide, since Reuss's and Voigt's bounds put the shear modulus between 10.6 and 16.0 GPa."]}, "run_times": {"this_calculation": ["Our DFT code, r²SCAN+D3 relaxation in a fixed cell for the elastic constants, 7 runs (4 atoms, 384 k-points): from 6 s (1 step) to 23 s (5 steps) on 4 vCPUs, summing to 1.9 min."]}}